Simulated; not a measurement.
{"series": "Rh adatoms on monoclinic HfO₂(-111), with different endings", "what_changes": "the surface's ending", "about": "These values are gathered from the members' own records, and the series may have further members that aren't given here. A pair of members is compared in the methods that have both. The methods disagree on it if two put it in opposite orders, each by more than any stated margin, and it's otherwise too close to tell if one is within that margin. Signs are counted likewise. A percentage is null where the mean size is within the margin. Agreement between methods doesn't show that they're right.", "quantities": [{"quantity": "adsorption energy, in eV", "methods_and_checks": ["Plane-wave PAW in the DFT code. Sites and paths were searched on a learned potential that was corrected to each member's first method, and were converged in every semilocal one, while any hybrid's values are single points. An adsorption energy is from the clean slab and the free atom, and is negative where the atom binds. Against 26 measured adsorption energies of metal atoms, nearly all on metals, r²SCAN+rVV10's median error is 26% (0.53 eV; always guessing the measured median gives 15%), and it binds too strongly in 21. That misses our mark of 10%."], "members": [{"member": "bare monoclinic HfO₂(-111)", "note": "Its own record lists a doubt, and the adatom is only metastable on the surface. A rearranged structure has an adsorption energy of -2.94 eV in r²SCAN+rVV10.", "r²SCAN+rVV10": -2.793, "rev-vdW-DF2": -3.003, "PBEsol": -3.504, "HSE06+D3(BJ)": -2.462}, {"member": "hydroxylated monoclinic HfO₂(-111), with 2.3 terminal OH and 2.3 bridging OH per nm²", "note": "Its own record lists a doubt, and the adatom is only metastable on the surface. The search's lowest site opens no bond of the surface's caps. A separate start, with the atom inside one of the surface's bonds to H, ended with one O–H bond open, 0.14 eV lower in r²SCAN+rVV10. So any barriers are those of a metastable adatom, and the barrier to that reaction wasn't calculated. Any adsorption energy in this series is that of the opened structure.", "r²SCAN+rVV10": -3.028, "rev-vdW-DF2": -3.153, "PBEsol": -3.553}], "agreement": {"margin": 0.02, "all methods": {"on_each_member's_sign": {"agree": 2, "disagree": 0}, "on_each_pair's_order": {"agree": 1, "disagree": 0}}, "rev-vdW-DF2 against r²SCAN+rVV10": {"on_each_member's_sign": {"agree": 2, "disagree": 0}, "on_each_pair's_order": {"agree": 1, "disagree": 0}, "mean_difference": -0.167, "mean_absolute_difference_as_percent_of_the_mean_size": 5.8, "mean_absolute_difference_in_changes_between_members_as_percent_of_their_mean_size": 36.2}, "PBEsol against r²SCAN+rVV10": {"on_each_member's_sign": {"agree": 2, "disagree": 0}, "on_each_pair's_order": {"agree": 1, "disagree": 0}, "mean_difference": -0.618, "mean_absolute_difference_as_percent_of_the_mean_size": 21.2, "mean_absolute_difference_in_changes_between_members_as_percent_of_their_mean_size": 79.1}}}]}